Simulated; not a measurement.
{"formula": "Ba2Nd2Cu2Ti2O11", "space_group": "P4/mmm", "property": "infrared spectrum", "method": {"name": "r²SCAN, from the harmonic vibrations at Γ and the Born charges, with those charges from Berry phases, and with the electronic permittivity in HSE06", "program": "our DFT code", "known_error": "In our tests of r²SCAN on 200 measured infrared and Raman lines of 41 crystals, half of the frequencies were within 1.6% and nine in ten within 7%, soft ones worst, but no intensity was compared with a measurement; none of those tests used our PAW files with 4f in the core or was on a magnet."}, "notes": ["In our tests HSE06's electronic permittivity was 5% below the measured one in MnO, and 7 to 25% below PBEsol+U's in four oxides.", "Only a few kinds of bond are examined in naming a mode's motion, so it may also stretch others.", "The lines are at their harmonic, transverse frequencies, and a negative one is imaginary. Stability away from Γ wasn't calculated. Intensities are areas, averaged over directions and for a mole of the formula as it's written. A relative one has the largest as 100, and is null where symmetry forbids the line. Brackets give the direction of the field that is absorbed. Only the main shares of the kinetic energy are given.", "The remaining notes are on the crystal's structure and ground state.", "Nd is calculated as trivalent, with its 4f electrons held in the core, so their moment and levels are left out. Its PAW file is pslibrary's, regenerated with an added f projector that was set by agreement with VASP.", "r²SCAN can choose the wrong magnetic order, or give one to a crystal that really has none."], "caution": "Some of these results are doubtful; see the notes after them.", "structure": {"cell": {"a": 3.907, "c": 15.822}, "sites": [["Ba", "2g", 0, 0, 0.2665], ["Nd", "1a", 0, 0, 0], ["Nd", "1b", 0, 0, 0.5], ["Cu", "2h", 0.5, 0.5, 0.3929], ["Ti", "2h", 0.5, 0.5, 0.1265], ["O", "1c", 0.5, 0.5, 0], ["O", "2h", 0.5, 0.5, 0.243], ["O", "4i", 0, 0.5, 0.1134], ["O", "4i", 0, 0.5, 0.4032]], "relaxed_in": "r²SCAN", "starting_structure": "a measured one from the Crystallography Open Database"}, "values": {"infrared_active_lines": 18, "strongest_line_cm-1": null, "as_calculated_for_the_unstable_structure": {"strongest_line_cm-1": null, "its_intensity_km_per_mol": null, "total_intensity_km_per_mol": 23977, "highest_polar_longitudinal_frequency_cm-1": 765, "lines": [{"frequency_cm-1": -75, "symmetry": "Eu (⊥ c)", "relative_intensity": 100, "raman_active": false, "kinetic_energy": "Nd 50%, O 47%"}, {"frequency_cm-1": 64, "symmetry": "Eu (⊥ c)", "relative_intensity": 7, "raman_active": false, "kinetic_energy": "Nd 47%, O 30%"}, {"frequency_cm-1": 65, "symmetry": "Eg", "relative_intensity": null, "raman_active": true, "kinetic_energy": "Ba 81%"}, {"frequency_cm-1": 81, "symmetry": "A2u (∥ c)", "relative_intensity": 4, "raman_active": false, "kinetic_energy": "Nd 42%, O 25%, Cu 18%"}, {"frequency_cm-1": 93, "symmetry": "Eu (⊥ c)", "relative_intensity": 28, "raman_active": false, "kinetic_energy": "Ba 59%, O 21%, Nd 19%"}, {"frequency_cm-1": 119, "symmetry": "A1g", "relative_intensity": null, "raman_active": true, "kinetic_energy": "Ba 87%"}, {"frequency_cm-1": 120, "symmetry": "A2u (∥ c)", "relative_intensity": 9, "raman_active": false, "kinetic_energy": "Ba 58%, Cu 25%"}, {"frequency_cm-1": 136, "symmetry": "A1g", "relative_intensity": null, "raman_active": true, "kinetic_energy": "Cu 91%"}, {"frequency_cm-1": 140, "symmetry": "Eg", "relative_intensity": null, "raman_active": true, "kinetic_energy": "Cu 54%, Ti 26%, O 19%"}, {"frequency_cm-1": 146, "symmetry": "Eg", "relative_intensity": null, "raman_active": true, "kinetic_energy": "Ti 44%, O 22%, Cu 17%"}, {"frequency_cm-1": 158, "symmetry": "Eu (⊥ c)", "relative_intensity": 41, "raman_active": false, "kinetic_energy": "Nd 32%, Ti 30%, Cu 29%"}, {"frequency_cm-1": 164, "symmetry": "Eu (⊥ c)", "relative_intensity": 19, "raman_active": false, "kinetic_energy": "Ti 46%, Nd 21%, Cu 18%"}, {"frequency_cm-1": 173, "symmetry": "A2u (∥ c)", "relative_intensity": 8, "raman_active": false, "kinetic_energy": "Nd 56%, O 20%, Ti 15%"}, {"frequency_cm-1": 188, "symmetry": "A2u (∥ c)", "relative_intensity": 0, "raman_active": false, "kinetic_energy": "Nd 52%, Cu 35%"}, {"frequency_cm-1": 192, "symmetry": "Eg", "relative_intensity": null, "raman_active": true, "kinetic_energy": "O 78%, Ti 20%", "motion": "stretches Ti–O"}, {"frequency_cm-1": 210, "symmetry": "B2u", "relative_intensity": null, "raman_active": false, "kinetic_energy": "O 100%"}, {"frequency_cm-1": 212, "symmetry": "Eu (⊥ c)", "relative_intensity": 2, "raman_active": false, "kinetic_energy": "O 93%"}, {"frequency_cm-1": 229, "symmetry": "A1g", "relative_intensity": null, "raman_active": true, "kinetic_energy": "Ti 51%, O 44%"}, {"frequency_cm-1": 256, "symmetry": "B2u", "relative_intensity": null, "raman_active": false, "kinetic_energy": "O 100%"}, {"frequency_cm-1": 270, "symmetry": "Eg", "relative_intensity": null, "raman_active": true, "kinetic_energy": "O 98%"}, {"frequency_cm-1": 295, "symmetry": "Eu (⊥ c)", "relative_intensity": 6, "raman_active": false, "kinetic_energy": "O 99%"}, {"frequency_cm-1": 298, "symmetry": "B1g", "relative_intensity": null, "raman_active": true, "kinetic_energy": "O 100%"}, {"frequency_cm-1": 305, "symmetry": "A2u (∥ c)", "relative_intensity": 47, "raman_active": false, "kinetic_energy": "O 61%, Ti 22%"}, {"frequency_cm-1": 322, "symmetry": "B1g", "relative_intensity": null, "raman_active": true, "kinetic_energy": "O 100%"}, {"frequency_cm-1": 337, "symmetry": "Eu (⊥ c)", "relative_intensity": 33, "raman_active": false, "kinetic_energy": "O 84%"}, {"frequency_cm-1": 375, "symmetry": "Eg", "relative_intensity": null, "raman_active": true, "kinetic_energy": "O 89%"}, {"frequency_cm-1": 428, "symmetry": "A1g", "relative_intensity": null, "raman_active": true, "kinetic_energy": "O 97%"}, {"frequency_cm-1": 466, "symmetry": "A2u (∥ c)", "relative_intensity": 0, "raman_active": false, "kinetic_energy": "O 84%"}, {"frequency_cm-1": 490, "symmetry": "A1g", "relative_intensity": null, "raman_active": true, "kinetic_energy": "O 80%, Ti 20%"}, {"frequency_cm-1": 533, "symmetry": "Eg", "relative_intensity": null, "raman_active": true, "kinetic_energy": "O 90%", "motion": "stretches Cu–O"}, {"frequency_cm-1": 535, "symmetry": "Eu (⊥ c)", "relative_intensity": 29, "raman_active": false, "kinetic_energy": "O 89%", "motion": "stretches Cu–O"}, {"frequency_cm-1": 538, "symmetry": "Eg", "relative_intensity": null, "raman_active": true, "kinetic_energy": "O 99%", "motion": "stretches Ti–O"}, {"frequency_cm-1": 562, "symmetry": "Eu (⊥ c)", "relative_intensity": 40, "raman_active": false, "kinetic_energy": "O 100%", "motion": "stretches Ti–O"}, {"frequency_cm-1": 619, "symmetry": "A2u (∥ c)", "relative_intensity": 52, "raman_active": false, "kinetic_energy": "O 73%, Ti 25%", "motion": "stretches Ti–O"}, {"frequency_cm-1": 711, "symmetry": "A2u (∥ c)", "relative_intensity": 0, "raman_active": false, "kinetic_energy": "O 99%", "motion": "stretches Ti–O"}, {"frequency_cm-1": 742, "symmetry": "A1g", "relative_intensity": null, "raman_active": true, "kinetic_energy": "O 72%, Ti 27%", "motion": "stretches Ti–O"}]}}, "ground_state": {"method": "r²SCAN", "program": "our DFT code", "energy_above_hull_meV_per_atom": 0, "magnetic_order_without_4f_moments": "antiferromagnetic"}, "notes_on_the_results": {"notes": ["By symmetry, the optical modes are 6A1g + 2B1g + 8Eg, seen in Raman spectra alone; 8A2u + 10Eu, seen in infrared spectra alone; and 2B2u, seen in neither.", "The mode at 75i cm⁻¹ would give the strongest line if its frequency were real. No line or strength counts as a value, since the structure is unstable.", "The Born charges, as means over directions and each element's atoms, are 2.92 for Ba, 4.10 for Nd, 2.08 for Cu, 6.15 for Ti and −2.77 for O. A line's dipole needn't follow from the mean Born charges, since their principal values run from 1.24 to 2.49 for Cu and from −5.14 to −1.81 for O.", "An imaginary frequency means that in r²SCAN the crystal would distort along that vibration. Moving the atoms along the vibration at 75i cm⁻¹ would lower the space group to Amm2 or Pmm2, or further, depending on how its components are combined.", "The remaining notes are on the crystal's structure and ground state.", "Without a U, the gap in r²SCAN of a compound with moments on an open d shell can be several times too narrow."]}, "run_times": {"this_property": ["Our DFT code, r²SCAN finite-difference Γ-point phonons with their ground state (38 atoms, 50 k-points, spin-polarised): 41 min on 16 vCPUs (AMD EPYC).", "Our DFT code, r²SCAN single point with Berry-phase polarisation, 25 runs (38 atoms, 147 k-points, spin-polarised): 43 s to 3.5 min each on 16 vCPUs (AMD EPYC), summing to 40 min.", "Our DFT code, HSE06 single point (38 atoms, 16 k-points, spin-polarised): 10 min on 16 vCPUs (AMD EPYC).", "Our DFT code, HSE06 DFPT permittivity and Born charges with their ground state (38 atoms, 16 k-points, spin-polarised): 29 min on 32 vCPUs (AMD EPYC).", "Together these used 40 vCPU-hours."]}}